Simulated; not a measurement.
{"formula": "H3BO3", "space_group": "P3_2", "property": "band gap", "method": {"name": "HSE06, without phonons or spin–orbit coupling, but for the values that name the coupling", "program": "dft", "known_error": "In our tests on crystals of molecules or rare-gas atoms, HSE06's gap was 2 to 4.6 eV narrower than our G₀W₀'s and 3.8 narrower than one measured band gap, though 0.3 above one edge of absorption."}, "notes": ["Coordinates of k are in the reciprocal axes of the conventional cell."], "values": {"band_gap_eV": 8.18, "gap_type": "direct", "valence_top_at": "Γ", "conduction_bottom_at": "Γ", "least_direct_gap_eV": 8.18, "band_gap_with_spin_orbit_eV": 8.18}, "structure": {"cell": {"a": 6.956, "c": 8.729}, "sites": [["H", "3a", 0.0203, 0.1598, 0.0115], ["H", "3a", 0.1182, 0.7196, 0.6667], ["H", "3a", 0.1884, 0.428, 0.6778], ["H", "3a", 0.4066, 0.0793, 0.6815], ["H", "3a", 0.382, 0.2299, 1.0025], ["H", "3a", 0.4999, 0.0516, 0.3465], ["B", "3a", 0.1453, 0.1234, 0.6868], ["B", "3a", 0.5422, 0.3561, 0.3307], ["O", "3a", 0.0052, 0.2482, 0.354], ["O", "3a", 0.0399, 0.5561, 0.6577], ["O", "3a", 0.0763, 0.7267, 0.0218], ["O", "3a", 0.106, 0.0814, 0.0159], ["O", "3a", 0.4146, 0.1297, 0.337], ["O", "3a", 0.5461, 0.3148, -0.0005]], "relaxed_in": "r²SCAN+rVV10", "starting_structure": "a measured one from the Crystallography Open Database"}, "ground_state": {"method": "r²SCAN+rVV10", "program": "dft", "energy_above_hull_meV_per_atom": 0, "band_gap_eV": 6.84, "magnetic_order": "none"}, "notes_on_the_results": {"notes": ["The valence bands are as high at a point near k = (0.17, 0.06, 0.06), to within 0.01 eV.", "Spin–orbit coupling doesn't change the gap in r²SCAN on this structure, and so is taken not to change HSE06's.", "The remaining notes are on the crystal's structure and ground state.", "Its volume ends 11% smaller and its cell's c ends 9% shorter than in the measured structure from which it began. The calculation leaves out thermal and zero-point expansion."]}, "run_times": {"this_property": ["HSE06 single point with band energies (42 atoms, 18 k-points, bands at 3 k-points): 78 s on 16 vCPUs (Intel Xeon).", "r²SCAN single point (42 atoms, 24 k-points): 14 s on 4 vCPUs (Intel Xeon).", "r²SCAN single point (42 atoms, 135 k-points): 13 s on 16 vCPUs (Intel Xeon).", "r²SCAN single point with band energies, 2 runs (42 atoms, 24 k-points): 8 s (bands at 31 k-points) and 9 s (bands at 26 k-points) on 16 vCPUs (Intel Xeon).", "r²SCAN+SOC single point with band energies (42 atoms, 24 k-points, with a search for the band edges over many further k-points): 54 s on 16 vCPUs (Intel Xeon).", "Together these used 44 vCPU-minutes.", "Of these, the runs added for a study of the band edges with spin–orbit coupling (methods run: r²SCAN, r²SCAN+SOC) used 23 vCPU-minutes.", "A calculation may also rest on runs that weren't added for it."]}}